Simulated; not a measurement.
{"formula": "Hf4TiPd", "space_group": "P4/mmm", "property": "orbital make-up of the electronic states", "method": {"name": "r²SCAN, with Löwdin's projections of the states", "program": "our DFT code", "known_error": "In our tests on 61 crystals, our DFT code and VASP agreed within 0.05 eV on a centre and 1 point on a share nine times in ten, but another choice of orbitals often changes a share by 10 to 60% of itself, and typically moves a centre by 0.1 eV, or by 0.3 for an early metal's d and 0.7 for a metal's p."}, "notes": ["Our DFT code projects the states on free atoms' orbitals, made orthogonal by Löwdin's method, and our own script averages over energy, so counts and shares are approximate.", "A shell's centre is the mean energy of the middle 80% of its filled states, over all its element's atoms, and its marks are the means around their 10% and 90% points. Its count includes its share of the bonds, so a formally empty shell has one too.", "Energies are from the Fermi level, and states are counted down to −12 eV, or −17 for Hf 5d and Ti 3d. A shell may have gaps between its marks, so its centre is a mean and needn't be a level. Weight in a distant band can pull a mark far out, and the centre too.", "Densities of states are of both spins, and are converged to about 5%, except beside narrow peaks and in dips. Those at the Fermi level are averaged over about 0.1 eV, so beside a steep edge they take in its tail.", "The rest of the states lies in shells that aren't named, such as most elements' outer s, or in no orbital, as between the atoms. Most metals' empty p shells aren't projected on, so their neighbours' counts and shares take in part of that weight.", "These states are calculated without spin–orbit coupling, which would split Hf 5d.", "The remaining notes are on the crystal's structure and ground state.", "r²SCAN can give a metal moments that are too large, or that the real one lacks, and can choose the wrong order."], "values": {"filled_shells": {"Hf 5d": {"electrons_per_atom": 3.1, "centre_eV": -1.64, "lower_mark_eV": -4.1, "upper_mark_eV": -0.3}, "Ti 3d": {"electrons_per_atom": 2.8, "centre_eV": -1.14, "lower_mark_eV": -2.6, "upper_mark_eV": -0.2}, "Pd 4d": {"electrons_per_atom": 9.2, "centre_eV": -4.0, "lower_mark_eV": -4.9, "upper_mark_eV": -2.4}}, "states_at_the_fermi_level_per_eV_per_atom": 1.06, "mean_states_per_eV_per_atom_in_ranges_from_the_fermi_level": {"−1.5 to 0 eV": 1.11, "−0.3 to 0 eV": 0.97, "0 to 0.3 eV": 1.09, "0 to 1.5 eV": 0.95}, "shares_at_the_fermi_level_percent": {"Hf 5d": 56, "Ti 3d": 21, "Pd 4d": 6, "the rest": 17}, "states_at_the_fermi_level_per_eV_per_atom_of_its_element": {"Hf 5d": 0.89, "Ti 3d": 1.35, "Pd 4d": 0.36}}, "structure": {"cell": {"a": 3.236, "c": 11.538}, "sites": [["Hf", "2g", 0, 0, 0.35], ["Hf", "2h", 0.5, 0.5, 0.1726], ["Ti", "1a", 0, 0, 0], ["Pd", "1d", 0.5, 0.5, 0.5]], "relaxed_in": "r²SCAN", "starting_structure": "a calculated one from the Alexandria database"}, "ground_state": {"method": "r²SCAN", "program": "our DFT code", "energy_above_hull_meV_per_atom": 63, "magnetic_order": "antiferromagnetic"}, "notes_on_the_results": {"notes": ["Within 1.5 eV of the Fermi level the density of states, per eV and atom and averaged over about 0.1 eV, is highest (1.29) at +1.10 eV. Within 1.5 eV of the Fermi level it is lowest (0.71) at +0.85 eV."]}, "run_times": {"this_property": ["Our DFT code, r²SCAN single point with density of states (12 atoms, 192 k-points, 1,176-point k-mesh for the density of states, spin-polarised): 59 s on 16 vCPUs (Intel Xeon)."]}}